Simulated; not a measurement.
{"formula": "LaNdCu2O2S2", "space_group": "P4mm", "property": "refractive index and optical absorption", "method": {"name": "r²SCAN by independent particles, moved to HSE06's gap, without excitons, local fields, phonons or spin–orbit coupling", "program": "our DFT code", "known_error": "We have no test with 4f electrons held in the core, and in our tests on 54 other crystals with direct gaps over 1.2 eV, it missed the refractive index measured below the gap by 3% on average."}, "notes": ["The 4f electrons of Nd are held in the core, so every transition from or to them is missing, and the real crystal can absorb light below these onsets. r²SCAN misplaces the f levels of La, so the transitions from or to them are unreliable.", "The onsets share the error of HSE06's gap. In our tests on 80 compounds of Cu or Ag, HSE06 missed the measured gap by 0.35 eV on average, and was usually too narrow.", "The remaining notes are on the crystal's structure and ground state.", "Nd is calculated as trivalent, with its 4f electrons held in the core, so their moment and levels are left out. Its PAW file is pslibrary's, regenerated with an added f projector that was set by agreement with VASP.", "r²SCAN binds monovalent Cu in oxides too weakly against divalent Cu and the metal, by about 0.1 eV for each Cu atom in our test against measurement. So it makes Cu₂O unstable against CuO and Cu, though the real one is stable.", "r²SCAN puts Cu's and Ag's filled d levels too high, so such a compound's gap is typically 0.6 to 1.1 eV too narrow, and can close."], "values": {"refractive_index_at_long_wavelengths": 2.49, "electronic_permittivity": 6.21, "refractive_index_at_589_nm": 2.63, "refractive_index_at_589_nm_by_polarisation": {"across c": 2.69, "along c": 2.53}, "birefringence_at_long_wavelengths": 0.115, "birefringence_at_589_nm": 0.156, "abbe_number": 12, "onset_of_direct_absorption_at_1_per_μm_eV": 2.92, "onset_above_band_gap_eV": 0.05, "onset_of_direct_absorption_at_10_per_μm_eV": 3.61, "direct_absorption_at_589_nm_per_μm": 0, "efficiency_of_an_ideal_solar_cell_0.5_μm_thick_by_direct_absorption_percent": 5.5}, "structure": {"cell": {"a": 3.954, "c": 8.491}, "sites": [["La", "1a", 0, 0, 0], ["Nd", "1b", 0.5, 0.5, 0.2941], ["Cu", "2c", 0.5, 0, 0.6438], ["O", "2c", 0.5, 0, 0.15], ["S", "1a", 0, 0, 0.4834], ["S", "1b", 0.5, 0.5, 0.8052]], "relaxed_in": "r²SCAN", "starting_structure": "a calculated one from the Open Quantum Materials Database"}, "ground_state": {"method": "r²SCAN", "program": "our DFT code", "energy_above_hull_meV_per_atom": 5, "magnetic_order_without_4f_moments": "none"}, "notes_on_the_results": {"notes": ["Every transition is moved up by 0.77 eV, which makes the least direct gap 2.87 eV, as in HSE06. That is also its band gap.", "The transition across r²SCAN's least direct gap, at Γ, is weak: its Kane energy 2|p|²/m is 0.70 eV, as a mean over polarisations (1.1 across c and 0.00 along c). Several states lie at each end, and the Kane energy is summed over those at one end. The first transition at that point whose mean Kane energy is 1 eV or more lies 1.20 eV higher.", "Some polarisation reaches 1 per μm at 2.91 eV, and at 3.28 eV all of them do, a spread of 0.37 eV. By axis, it is first reached at 2.91 eV across c and 3.28 eV along c.", "Up to 10 eV, the mean ε₂, smoothed by 0.1 eV, has peaks of 7.2 at 4.6 eV and 9.5 at 7.8 eV.", "Sunlight (AM1.5G) offers 2.6 mA/cm² above the band gap of 2.87 eV, of which a film 500 nm thick on a mirror, with no reflection at its front, absorbs 2.3. With only the radiative loss of a perfect absorber with that gap, a film's efficiency would be 5.5%."]}, "run_times": {"this_property": ["Our DFT code, HSE06 single point with band energies (8 atoms, 64 k-points, bands at 2 k-points): 34 s on 16 vCPUs (Intel Xeon).", "Our DFT code, r²SCAN single point with independent-particle optics (8 atoms, 128 k-points, 87 bands, k·p interpolation between the k-points): 27 s on 4 vCPUs (AMD EPYC).", "Our DFT code, r²SCAN single point with independent-particle optics (8 atoms, 128 k-points, 1 k-point for the optics, 30 empty bands): 19 s on 4 vCPUs (Intel Xeon).", "Together these used 12 vCPU-minutes."]}}